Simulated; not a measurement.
{"formula": "K3BiCl6", "space_group": "P2_1/c", "property": "orbital make-up of the electronic states", "method": {"name": "r²SCAN+rVV10, with Löwdin's projections of the states", "program": "our DFT code", "known_error": "In our tests on 61 crystals, our DFT code and VASP agreed within 0.05 eV on a centre and 1 point on a share nine times in ten, but another choice of orbitals often changes a share by 10 to 60% of itself, and typically moves a centre by 0.1 eV, or by 0.3 for an early metal's d and 0.7 for a metal's p."}, "notes": ["Our DFT code projects the states on free atoms' orbitals, made orthogonal by Löwdin's method, and our own script averages over energy, so counts and shares are approximate.", "A shell's centre is the mean energy of the middle 80% of its filled states, over all its element's atoms, and its marks are the means around their 10% and 90% points. Its count includes its share of the bonds, so a formally empty shell has one too.", "Energies are from the valence-band top, and states are counted down to −17 eV. A shell may have gaps between its marks, so its centre is a mean and needn't be a level. Weight in a distant band can pull a mark far out, and the centre too.", "The shares of the highest filled and the lowest empty state are means over any states that are degenerate with them. Those within 0.3 eV can differ, since a flatter band nearby can outweigh that state.", "The rest of the states lies in shells that aren't named, such as most elements' outer s, or in no orbital, as between the atoms. Most metals' empty p shells aren't projected on, so their neighbours' counts and shares take in part of that weight.", "These states are calculated without spin–orbit coupling, which would split Bi 6p.", "The remaining notes are on the crystal's structure and ground state.", "Without spin–orbit coupling, the gap in r²SCAN+rVV10 of a compound of Pb, Bi or Po can be far wider than the real one, as it is in PbTe and Bi₂Te₃.", "With spin–orbit coupling a gap in r²SCAN+rVV10 is usually too narrow, so it needn't be nearer the real one than the gap without."], "caution": "The crystal's structure or ground state is in some doubt; see the notes after the results.", "values": {"filled_shells": {"K 3p": {"electrons_per_atom": 6.0, "centre_eV": -11.55, "lower_mark_eV": -11.6, "upper_mark_eV": -11.4}, "Bi 6s": {"electrons_per_atom": 2.0, "centre_eV": -8.55, "lower_mark_eV": -12.7, "upper_mark_eV": -1.0}, "Bi 6p": {"electrons_per_atom": 1.8, "centre_eV": null, "lower_mark_eV": null, "upper_mark_eV": -2.9}, "Cl 3p": {"electrons_per_atom": 5.6, "centre_eV": -1.38, "lower_mark_eV": -2.8, "upper_mark_eV": -0.7}}, "shares_within_0.3_eV_of_the_valence_band_top_percent": {"Cl 3p": 83, "Bi 6s": 15, "the rest": 2}, "shares_within_0.3_eV_of_the_conduction_band_bottom_percent": {"Bi 6p": 61, "Cl 3p": 23, "the rest": 16}, "shares_of_the_highest_filled_state_percent": {"Cl 3p": 84, "Bi 6s": 15, "the rest": 1}, "shares_of_the_lowest_empty_state_percent": {"Bi 6p": 57, "Cl 3p": 20, "the rest": 23}}, "structure": {"cell": {"a": 7.287, "b": 7.99, "c": 12.55, "beta": 122.92}, "sites": [["K", "2a", 0, 0, 0], ["K", "4e", 0.2078, 0.087, 0.7429], ["Bi", "2d", 0.5, 0, 0.5], ["Cl", "4e", 0.1377, 0.174, 0.442], ["Cl", "4e", 0.2596, 0.7128, 0.4217], ["Cl", "4e", 0.406, 0.0617, 0.2629]], "relaxed_in": "r²SCAN+rVV10", "starting_structure": "a calculated one from the Open Quantum Materials Database"}, "ground_state": {"method": "r²SCAN+rVV10", "program": "our DFT code", "energy_above_hull_meV_per_atom": 21, "magnetic_order": "none"}, "notes_on_the_results": {"notes": ["Part of Bi 6p lies far down, among the s bands, which pull its lower mark down to −13.8 eV, and can pull its centre too, which comes out at −4.35 eV, so neither is given as a value.", "The highest energy at which K 3p holds most of the states is −11.38 eV, and the next band begins 2.30 eV above that.", "The remaining notes are on the crystal's structure and ground state.", "Learned potentials relaxed some other structures of this formula and put them higher, and DFT didn't calculate them, so one may still be lower."]}, "run_times": {"this_property": ["Our DFT code, r²SCAN+rVV10 single point with density of states (20 atoms, 48 k-points, 336-point k-mesh for the density of states): 76 s on 16 vCPUs (Intel Xeon)."]}}